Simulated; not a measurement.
{"formula": "LiBi2InO6", "space_group": "R3", "property": "band gap", "method": {"name": "HSE06, without phonons or spin–orbit coupling, but for the values that name the coupling", "program": "dft", "known_error": "In our tests on 31 oxides and halides of Zn, Cd, Ga, In, Ge, Sn or Sb, HSE06's gap was nearly always narrower than the measured one, by 0.55 eV on average."}, "notes": ["HSE06's band edges were sought on its k-mesh, at points where the ground state's bands lie at or near their edges, and where its own levels pointed to a narrower gap. So a place that symmetry doesn't fix is usually taken from those bands, and is only rough.", "The change that spin–orbit coupling makes to the gap is from HSE06 made self-consistent with it.", "Coordinates of k are in the reciprocal axes of the conventional cell."], "structure": {"cell": {"a": 5.592, "c": 14.928}, "sites": [["Li", "3a", 0, 0, 0], ["Bi", "3a", 0, 0, 0.2285], ["Bi", "3a", 0, 0, 0.7184], ["In", "3a", 0, 0, 0.5114], ["O", "9b", 0.014, 0.6748, 0.7845], ["O", "9b", 0.0217, 0.2946, 0.6208]], "relaxed_in": "r²SCAN", "starting_structure": "a calculated one from the Alexandria database"}, "values": {"band_gap_eV": 1.92, "gap_type": "indirect", "valence_top_at": "near k = (0.02, 0.32, 1.35)", "conduction_bottom_at": "zone-boundary point k = (0.5, 0, 0.5)", "least_direct_gap_eV": 2.21, "least_direct_gap_at": "zone-boundary point k = (0, 0, 1.5)", "band_gap_with_spin_orbit_eV": 1.86, "least_direct_gap_with_spin_orbit_eV": 2.17}, "ground_state": {"method": "r²SCAN", "program": "dft", "energy_above_hull_meV_per_atom": 69, "band_gap_eV": 1.29, "band_gap_with_spin_orbit_eV": 1.25, "magnetic_order": "none"}, "run_times": {"this_property": ["HSE06 single point with band energies, 2 runs (10 atoms): 14 s (3×3×3 k-mesh, bands at 3 k-points) and 82 s (5×5×5 k-mesh, bands at 6 k-points) on 16 vCPUs (Intel Xeon).", "HSE06+SOC single point with band energies (10 atoms, 3×3×3 k-mesh, bands at 3 k-points): 77 s on 16 vCPUs (Intel Xeon).", "Together these used 46 vCPU-minutes."]}}